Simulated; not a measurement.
{"formula": "Pd4PtCu3", "space_group": "Pmma", "property": "orbital make-up of the electronic states", "method": {"name": "r²SCAN, with Löwdin's projections of the states", "program": "our DFT code", "known_error": "In our tests on 61 crystals, our DFT code and VASP agreed within 0.05 eV on a centre and 1 point on a share nine times in ten, but another choice of orbitals often changes a share by 10 to 60% of itself, and typically moves a centre by 0.1 eV, or by 0.3 for an early metal's d and 0.7 for a metal's p."}, "notes": ["Our DFT code projects the states on free atoms' orbitals, made orthogonal by Löwdin's method, and our own script averages over energy, so counts and shares are approximate.", "A shell's centre is the mean energy of the middle 80% of its filled states, over all its element's atoms, and its marks are the means around their 10% and 90% points. Its count includes its share of the bonds, so a formally empty shell has one too.", "Energies are from the Fermi level, and states are counted down to −12 eV. A shell may have gaps between its marks, so its centre is a mean and needn't be a level. Weight in a distant band can pull a mark far out, and the centre too.", "Densities of states are of both spins, and are converged to about 5%, except beside narrow peaks and in dips. Those at the Fermi level are averaged over about 0.1 eV, so beside a steep edge they take in its tail.", "The rest of the states lies in shells that aren't named, such as most elements' outer s, or in no orbital, as between the atoms. Most metals' empty p shells aren't projected on, so their neighbours' counts and shares take in part of that weight.", "These states are calculated without spin–orbit coupling, which would split Pt 5d."], "values": {"filled_shells": {"Pd 4d": {"electrons_per_atom": 9.4, "centre_eV": -2.69, "lower_mark_eV": -4.9, "upper_mark_eV": -0.6}, "Pt 5d": {"electrons_per_atom": 9.0, "centre_eV": -3.12, "lower_mark_eV": -5.2, "upper_mark_eV": -0.5}, "Cu 3d": {"electrons_per_atom": 9.8, "centre_eV": -2.05, "lower_mark_eV": -3.7, "upper_mark_eV": -0.8}}, "states_at_the_fermi_level_per_eV_per_atom": 0.67, "mean_states_per_eV_per_atom_in_ranges_from_the_fermi_level": {"−1.5 to 0 eV": 1.87, "−0.3 to 0 eV": 1.08, "0 to 0.3 eV": 0.51, "0 to 1.5 eV": 0.34}, "shares_at_the_fermi_level_percent": {"Pd 4d": 59, "Pt 5d": 20, "Cu 3d": 10, "the rest": 11}, "states_at_the_fermi_level_per_eV_per_atom_of_its_element": {"Pd 4d": 0.8, "Pt 5d": 1.07, "Cu 3d": 0.18}}, "structure": {"cell": {"a": 8.845, "b": 5.391, "c": 4.635}, "sites": [["Pd", "4g", 0, 0.2539, 0], ["Pd", "4k", 0.25, 0.2524, 0.3445], ["Pt", "2c", 0, 0, 0.5], ["Cu", "2d", 0, 0.5, 0.5], ["Cu", "2e", 0.25, 0, 0.8366], ["Cu", "2f", 0.25, 0.5, 0.8397]], "relaxed_in": "r²SCAN", "starting_structure": "a calculated one from the Alexandria database"}, "ground_state": {"method": "r²SCAN", "program": "our DFT code", "energy_above_hull_meV_per_atom": 24, "magnetic_order": "none"}, "notes_on_the_results": {"notes": ["Within 1.5 eV of the Fermi level the density of states, per eV and atom and averaged over about 0.1 eV, is highest (2.26) at −1.00 eV. Within 1.5 eV of the Fermi level it is lowest (0.25) at the upper end of that range."]}, "run_times": {"this_property": ["Our DFT code, r²SCAN single point with density of states (16 atoms, 224 k-points, 1,344-point k-mesh for the density of states): 2.0 min on 16 vCPUs (Intel Xeon)."]}}